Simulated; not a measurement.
{"formula": "CsSbF4", "space_group": "Pbam", "property": "point defect", "of": {"defect": "Sb vacancy", "site": ["Sb", "4h", 0.2129, 0.499, 0.5]}, "method": {"name": "r²SCAN supercell at one k-point, searched from several starting structures in PBEsol, corrected for its size, and set against HSE06's band edges", "program": "VASP 6.6.1, with our DFT code for the band edges and the permittivity, and pydefect 0.10.1 for the correction"}, "notes": ["The band edges are HSE06's, by our DFT code, 5.8 eV apart. Aligned by the mean electrostatic potential, HSE06's valence-band top lies 0.54 eV below r²SCAN's, and its conduction-band bottom 0.23 eV above r²SCAN's, whose gap is 5.07 eV with the supercell's settings. These values leave out spin–orbit coupling, which narrows the ground state's gap by 0.06 eV. Unless it is said below, a deep level stays put while those edges move, so its depth changes by that edge's shift.", "Only the nearest neighbours are listed, so longer bonds may be left out.", "The remaining notes are on the crystal's structure and ground state.", "The gap of a halide in r²SCAN is typically 25 to 35% too narrow, by our tests."], "caution": "Some of these results are doubtful; see the notes after them.", "structure": {"cell": {"a": 9.619, "b": 15.702, "c": 6.342}, "sites": [["Cs", "4g", 0.0914, 0.1155, 0], ["Cs", "4h", 0.1384, 0.7624, 0.5], ["Sb", "4g", 0.0292, 0.3712, 0], ["Sb", "4h", 0.2129, 0.499, 0.5], ["F", "4g", 0.112, 0.7182, 0], ["F", "4h", 0.1627, 0.0966, 0.5], ["F", "8i", 0.1106, 0.2949, 0.2236], ["F", "8i", 0.1237, 0.5857, 0.2442], ["F", "8i", 0.1596, 0.9524, 0.2796]], "relaxed_in": "r²SCAN", "starting_structure": "a measured one from the Crystallography Open Database"}, "values": {"stable_charges": null, "transition_levels": null, "formation_energy_with_fermi_level_at_valence_band_top_eV": null, "formation_energy_with_fermi_level_in_mid_gap_eV": null}, "ground_state": {"method": "r²SCAN", "program": "our DFT code", "energy_above_hull_meV_per_atom": 0, "magnetic_order": "none"}, "notes_on_the_results": {"notes": ["Charges from +3 to −3 were calculated, in a supercell of 96 atoms whose images lie 11.5 Å apart. There, at one mean-value k-point, away from Γ, VASP relaxed 42 defect structures with PBEsol, and then, with r²SCAN, the best at each charge that the defect held. A relaxation stops, often at its first step in the second functional, once it is predicted to gain under 4 meV more in the first or 8 meV in the second, and that gain is counted. One that runs out of steps may have up to 50 meV left. The size correction (after Kumagai and Oba) uses a static permittivity of 7.0 to 15.1 by axis. Of two sites it is on the one that is lowest at a charge of −3, by 0.13 eV in PBEsol. Its other charges were started only there, and on another site its levels may differ.", "The defect's levels aren't settled, since at a charge of +1 and −1 a run didn't finish or didn't settle, and at a charge of +3 the whole cell rearranged. Started from the same rearrangement, the perfect supercell gains nothing that matters in PBEsol, so the rearrangement is the defect's own, and reaches too far for this cell.", "The study goes on without counting those runs of the defect, so none of the numbers below is settled. That leaves no calculated state at a charge of +3, though one there may be stable. It may lie far lower, so any formation energy below may be far too high, and any charge beyond those that were calculated is a guess. As the Fermi level rises through the gap, the defect's charge goes from +1 to −1, then −2, then −3. (+1/−1) lies 2.13 eV above the valence-band top and 3.71 eV below the conduction-band bottom. It takes more than one electron at once (negative U), and there the charge 0 lies 0.68 eV higher. (−1/−2) isn't settled: it comes out 2.52 eV above the valence-band top and 3.32 eV below the conduction-band bottom, but would move towards the trapped hole's level by as much as that one is too deep. The crossing (−1/−3) doesn't depend on that, and lies 2.78 eV above the valence-band top. (−2/−3) lies 3.05 eV above the valence-band top and 2.79 eV below the conduction-band bottom: its hole traps itself on a single Sb (one with 5 F neighbours). That comes from the closed shell's own orbital, counted from the band edge, which avoids the self-interaction that spreads such a carrier. This level moves with that edge, so HSE06's shift is no part of its depth. In our tests a carrier that spreads this far over its neighbours came out 0.2 to 0.3 eV too deep in a cell of the usual size.", "At a charge of −3, one F atom nearby moves 1.4 Å away from the site, and then has 1 Sb at 2.10 Å and 1 F at 2.52 Å, while 2 other F atoms move 0.8 to 1.4 Å away from the site. At a charge of −1, one F atom nearby moves 2.3 Å away from the site, and then has 1 Sb at 1.88 Å, while one other F atom moves 1.5 Å away from the site. At a charge of +1, one F atom nearby moves 2.5 Å, and then has 1 Sb at 1.88 Å, while 6 other F atoms move 1.3 to 1.8 Å. At a charge of −2 the defect has the trapped hole. 43% of its orbital is on one Sb, with 49% in all on five F nearby. The Sb's 5 bonds to F, of 1.99 to 2.18 Å, shorten by between 0.04 and 0.19 Å. Farther out, one F at 3.27 Å moves most, by 0.72 Å inwards.", "Formation energy, not settled: 2.09 eV with the Fermi level in mid-gap (1.16 eV at the valence-band top and −6.54 eV at the conduction-band bottom), under the conditions of growth that favour the defect most, with a chemical potential, counted from the element at 0 K, of −1.34 eV for Sb, in equilibrium with solid Cs₂SbF₅ from the Materials Project and solid CsSbF₆ from the Materials Project. Under the conditions that favour it least, it costs 1.34 eV more. Where the energy is below zero, the defect would form until it had moved the Fermi level.", "At a charge of −2 the defect can capture an electron from the conduction-band bottom, which frees 2.79 eV. Its luminescence isn't settled, since its levels aren't, so these numbers are only for information. The atoms then move, by 6.9 amu^½ Å in mass-weighted distance, and give 1.93 eV to phonons, so the emission peaks at 0.87 eV. Of that relaxation, 0.44 eV is the correction for the cell's size, mostly for the ions' polarisation beyond it. The motion and its forces are only those within the cell. By the forces that set off that motion, the phonons' mean energy is 53 meV, and so the Huang–Rhys factor is 37. That makes the band 0.75 eV wide at half its height in the cold, and 0.85 eV at 300 K. The two states' parabolas cross 0.10 eV up, which is the classical barrier to capture without light. Any error in HSE06's gap passes into these energies.", "At a charge of +3, +2, +1 and −1 at least one starting structure didn't settle, or rearranged the whole cell, and is left out. At a charge of −1 or above, the vacancy's holes can bond the anions around it in many ways. So further starting structures brought those anions together, or moved one towards the empty site. The most promising new structures, if any, were also relaxed in r²SCAN, and count where it finds them clearly lower. A still lower one isn't ruled out.", "These further numbers aren't settled. A state at a charge of +3 isn't counted, since the whole cell rearranged. A state at a charge of +2 isn't counted, since this method can't put a further, loosely held hole on the same footing as the trapped first one. If they are counted, then by r²SCAN's own states, at +3, +2, +1, 0, −1, −2 and −3, without the trapped one, (+3/+2) lies 0.60 eV above the valence-band top, and (+2/+1) lies 1.75 eV above the valence-band top."], "on_the_method": {"known_error": "This sort of defect wasn't checked systematically, but donors' levels deeper than 0.1 eV were 0.4 eV from measured ones on average, and anion vacancies' 0.6 eV; formation energies were 0.5 eV off for Schottky and Frenkel pairs, nearly all in halides, and a like calculation of neutral oxygen vacancies was 0.8 eV off."}}, "run_times": {"this_property": ["Our DFT code, r²SCAN single point (48 atoms, 12 k-points): 34 s on 4 vCPUs (Intel Xeon).", "Our DFT code, HSE06 single point with band energies (48 atoms, 6 k-points, bands at 3 k-points): 5.5 min on 32 vCPUs (Intel Xeon).", "Our DFT code, r²SCAN single point with band energies (48 atoms, 30 k-points, bands at 4 k-points): 24 s on 16 vCPUs (Intel Xeon).", "Our DFT code, r²SCAN DFPT Γ-point phonons, permittivity and Born charges with their ground state (48 atoms, 12 k-points, further k-points of its own for the field's response): 5.9 min on 16 vCPUs (Intel Xeon).", "pydefect, finite-size charge corrections, 39 runs: 2 to 4 s each on 4 vCPUs, summing to 98 s.", "Its runs, timed or not, include those on the perfect crystal, and any on an element, but not those behind its hull of competing phases."]}}